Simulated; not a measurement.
{"fragment": "Al(CH3CH(CH2)CH3)Cl2", "formula": "AlC4H9Cl2", "abbreviations": {"CH3CH(CH2)CH3": "isobutyl, C4H9"}, "face": "RuAl(110)", "about": "Part of a network of reactions for the thermal atomic layer deposition of RuAl on itself. The slab was cut from the crystal at rev-vdW-DF2's lattice (a = 2.993 Å), and is 6.3 Å thick, with its lowest 50% of atoms held and Al and Ru outermost. In rev-vdW-DF2 its surface energy is 42% above that of the lowest face that was tried, (100), at chemical potentials midway between those of the film's equilibria with its two neighbouring solids. In rev-vdW-DF2's tests of this slab with Cl, CO and an adatom, a finer k-mesh than the energies' moved an energy of adsorption by up to 0.007 eV (0.4%), a wider cell (where the site was the same) by 0.01 eV (0.6%), and more held layers by 0.05 eV (2.7%), where the percentages are of those energies' mean size. The clean slab has no moment in rev-vdW-DF2, but r²SCAN+rVV10 has a magnetic state that is 1 meV an atom lower, which isn't used.", "method": "Plane-wave PAW DFT. rev-vdW-DF2 made the structures and vibrations, from starts that learned potentials proposed, and r²SCAN+rVV10, optB88-vdW and RPBE are single points on those structures. optB88-vdW is close kin to rev-vdW-DF2, so their agreement shows little, and RPBE has no dispersion, so it binds large fragments too weakly. A star marks what is adsorbed. Each fragment is alone in its cell on a clean face, where a film that grows is crowded and rough. Energies are electronic, with no zero-point energy unless they say so. The slab is Al32Ru32, with its lowest 32 atoms held, in a cell of 1.01 nm² by 25 Å, with a dipole correction. Its k-mesh is 2×2 shifted for structures and 3×3 for energies, which are extrapolated from a Gaussian smearing of 0.2 eV. Each energy had a search for lower electronic states. rev-vdW-DF2's also tested for a magnet, and the other methods have spin only where it found one. Free molecules and solids were relaxed in rev-vdW-DF2 too, in cells and meshes of their own, and each method has one cutoff for them and the slab. Atoms count as bonded within 1.22 times the sum of their covalent radii plus 0.1 Å, and hollows of different stacking aren't told apart. Wavenumbers are with the slab held still, so by the reduced mass the stretch of a bond to one of its atoms is too low, by up to about half where that atom is much the lighter.", "search": "The learned potential PET-MAD relaxed 112 starts, which were made by docking it at random sites. It then tried 96 changes to the lowest. Another learned potential relaxed 144 more starts. DFT relaxed 5 of the proposed structures.", "known_errors": ["Against 9 binding energies of H, O and small molecules on Ru, Rh and Ir, derived from measurements, the mean absolute error was 0.33 eV (29% of the mean size) in rev-vdW-DF2, 0.49 (43%) in r²SCAN+rVV10, 0.33 (29%) in optB88-vdW and 0.29 (25%) in RPBE. In rev-vdW-DF2, all of them were too strong. RPBE's error is mostly that of NH₃ and two alkanes, which it binds too weakly or not at all. In rev-vdW-DF2, 7 differences between them of over 0.2 eV (0.61 on average) were 25% off, and 100% had the right sign. So rev-vdW-DF2 missed our pass mark (0.2 eV and 25%, with differences under 50% off and 85% right in sign). Trends between faces are barely tested. No measured case had a halogen, a precursor or a large ligand, or was on Mo or a compound.", "In all 26 whole reactions that were checked against tabulated enthalpies (of metal halides, carbonyls and RuO₄), all four methods put the way from the gaseous precursor to the film too far uphill, by a mean 1.6 to 1.9 eV a molecule (47% to 57% of the mean size). Their spread doesn't show this error, and how it's shared among the steps is unknown.", "A random 75 early fragments were searched again, about three times as hard and from another seed. In rev-vdW-DF2 that found a state over 0.1 eV lower (3% of a mean formation energy) in 6 of them, by at most 0.8 eV. The larger ones among them had had about 50 to 65 starts on PET-MAD, where later ones have 112."], "first_starts_that_became_something_else_on_PET-MAD": {"Al(CH3CH(CH2)CH3)Cl* + Cl*": 42, "Al(CH3CH(CH2)CH3)* + 2 Cl*": 3}, "adsorption_energy_eV": {"reaction": "Al(CH3CH(CH2)CH3)Cl2(g) → Al(CH3CH(CH2)CH3)Cl2*", "rev-vdW-DF2": -2.57, "r²SCAN+rVV10": -2.9, "optB88-vdW": -2.58, "RPBE": -0.98, "range": "1.92 eV, 85% of their mean size (0.33 eV without RPBE)", "signs": "agree"}, "formation_energy_eV": {"reaction": "Al(solid) + 4 CH4(g) + 2 HCl(g) → Al(CH3CH(CH2)CH3)Cl2* + 4.5 H2(g)", "rev-vdW-DF2": -2.18, "r²SCAN+rVV10": -2.26, "optB88-vdW": -2.45, "RPBE": 0.08, "range": "2.53 eV, 145% of their mean size (0.27 eV without RPBE)", "signs": "differ, but only by RPBE's"}, "desorption": {"about": "Whole, by detailed balance with an ideal gas, assuming that every collision sticks with no barrier, on 15 sites a nm². It may react sooner. The adsorbate's atoms vibrate harmonically on a rigid slab, with imaginary modes and those under 50 cm⁻¹ raised to that, which understates the entropy of what is loosely bound.", "°C": [200, 300, 400], "rev-vdW-DF2_zero_point_change_on_adsorbing_eV": -0.03, "free_energy_of_adsorption_at_10_Pa_eV": {"rev-vdW-DF2": [-1.15, -0.86, -0.57], "r²SCAN+rVV10": [-1.48, -1.19, -0.9], "optB88-vdW": [-1.16, -0.87, -0.58], "RPBE": [0.44, 0.73, 1.03]}, "log10_rate_constant_per_s": {"rev-vdW-DF2": [-8.5, -3.8, -0.5], "r²SCAN+rVV10": [-12.0, -6.7, -3.0], "optB88-vdW": [-8.6, -3.9, -0.6], "RPBE": [8.5, 10.2, 11.4], "range": [20.5, 16.9, 14.4], "range_without_RPBE": [3.5, 2.9, 2.5]}}, "in_rev-vdW-DF2": {"bonded": "Al to 1 Al and 2 Ru; Cl to 1 Ru (×2)", "bonds_to_the_slab_Å": {"Al1–Ru(s)": [2.64, 2.73], "Al1–Al(s)": [2.71], "Cl15–Ru(s)": [2.57], "Cl16–Ru(s)": [2.6]}, "own_bonds_Å": {"Al1–C2": 1.99, "C2–C5": 1.53, "C5–H6": 1.16, "C5–C7": 1.52, "C5–C11": 1.53, "Al1–Cl15": 2.24, "Al1–Cl16": 2.24}, "bader_charge_e": -0.12, "bader_charges_e": {"Al1": 2.0, "C2": -0.65, "C5": 0.07, "C7": 0.02, "C11": 0.03, "Cl15": -0.73, "Cl16": -0.73}, "work_function_eV": {"clean": 4.91, "with_it": 4.72}, "d_band_centre_of_the_bonded_atoms_when_clean_eV": -0.83, "largest_move_of_a_slab_atom_Å": 0.18, "wavenumbers_cm-1": "41 57 60 82 99 113 115 138 151 163 199 213 252 275 308 362 390 402 435 619 640 806 866 933 940 971 1039 1101 1128 1156 1205 1236 1344 1360 1375 1423 1427 1440 1446 2342 2886 2921 2925 2929 2985 2990 2998 2999", "poses_and_their_eV_above_it_on_the_structures_mesh": [["Al to 1 Al and 2 Ru; Cl to 1 Ru (×2)", 0.0], ["Al to 1 Al and 2 Ru; Cl to 1 Ru (×2)", 0.06], ["Al to 1 Al and 2 Ru; H to 1 Ru; Cl to 1 Ru (×2)", 0.08], ["Al to 1 Al and 1 Ru; Cl to 1 Al and 1 Ru; Cl to 1 Ru", 0.2], ["Al to 1 Al and 2 Ru; Cl to 1 Al; Cl to 1 Ru", 0.38]], "structure_Å": "Al1 0.00 0.00 2.20; C2 -1.37 0.96 3.27; H3 -1.13 0.76 4.33; H4 -1.16 2.04 3.11; C5 -2.87 0.70 3.06; H6 -3.08 0.75 1.92; C7 -3.30 -0.69 3.52; H8 -3.12 -0.79 4.60; H9 -4.36 -0.86 3.32; H10 -2.72 -1.48 3.02; C11 -3.74 1.79 3.69; H12 -3.59 1.80 4.78; H13 -3.47 2.79 3.30; H14 -4.81 1.62 3.49; Cl15 1.99 0.90 2.66; Cl16 0.07 -2.20 2.62; Al(s) -1.09 0.89 -0.12; Ru(s) -0.29 -1.60 0.12; Ru(s) 1.52 0.96 0.14"}, "run_times": ["a search for a fragment's poses with the learned potential PET-MAD (80 atoms): 1,243 s on 16 vCPUs (Intel Xeon).", "relaxations with a learned potential, and not DFT (80 atoms): 29 s on one shared H100.", "rev-vdW-DF2 relaxation of a slab, 6 runs (64 to 80 atoms): 22 to 188 s each on 16 vCPUs (AMD EPYC, Intel Xeon).", "rev-vdW-DF2 single point on a slab, with a search for lower electronic states, 3 runs (64 to 80 atoms): 15 to 615 s each on 16 vCPUs (AMD EPYC, Intel Xeon).", "r²SCAN+rVV10 single point on a slab, with a search for lower electronic states, 2 runs (64 to 80 atoms): 99 to 202 s each on 16 vCPUs (AMD EPYC, Intel Xeon).", "optB88-vdW single point on a slab, with a search for lower electronic states, 2 runs (64 to 80 atoms): 29 to 35 s each on 16 vCPUs (AMD EPYC).", "RPBE single point on a slab, with a search for lower electronic states, 2 runs (64 to 80 atoms): 24 to 29 s each on 16 vCPUs (AMD EPYC).", "rev-vdW-DF2 force constants of an adsorbate by finite differences in the DFT code, 3 runs (80 atoms): 324 to 1,050 s each on 16 vCPUs (AMD EPYC, Intel Xeon)."]}